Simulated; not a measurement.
{"material": "amorphous SiO₂/largely crystalline HfO₂ with an oxide layer of 50% Ta and 50% Tl", "family": "dipole layers between amorphous silica and largely crystalline hafnia", "design": {"dopant": "Tl", "codopant": "Ta", "share": 50}, "added_cations_1e14_per_cm2": {"Ta": 3.63, "Tl": 3.63}, "method": "Learned potentials made this structure. NEP89 quenched the two films, and PET-MAD relaxed them, and then, with every mass set to 25 u, melted the middle of the stack at 5000 K, held it at 3200 K for 4.5 ps, cooled it to 1400 K in 9 ps and then to 100 K, and relaxed it. r²SCAN at 500 eV (PAW, Γ point, dipole correction) then relaxed it for up to 12 steps, towards 0.12 eV/Å. Atoms tagged 0 stayed where the potentials put them, and those tagged 2 moved as one body. The undoped stacks' and crystalline oxides' values were calculated beforehand in the DFT code, with the same PAW files. A threshold shift is the vacuum step of a blank, which is the same stack with a layer of HfO₂, less this stack's.", "check_against_measurements": "This method missed its check: for six elements, differences between mean shifts were 0.32 V off, where 0.25 was allowed and predicting no change gives 0.44. That supports a large change's direction, and not its size. The other quantities are unchecked. No measured shift was compared for Tl.", "limits": "There is no silicon channel, gate metal or fixed charge, and the layer was put at the interface by hand. The potentials have no explicit long-range electrostatics. PET-MAD's energies favour large dipoles more than r²SCAN's do, so it probably exaggerates differences between layers. The slab's free faces can set its gap. The melt's height is fixed by an assumed volume for each oxide, which the added thickness mostly repeats.", "note": "This is one small glass. Its step scatters from glass to glass by 0.6 to 1.2 V, depending on the layer, so only the mean of many is a prediction. A state's shares are as the DFT code divides it among the atoms, and another division would give other shares.", "zero_of_the_shifts": "The blank only adds HfO₂ to HfO₂, which should shift nothing, yet its vacuum step lies 0.26 ± 0.05 V from that of the stack with no layer, for an unknown cause. So the zero of these shifts is unsure by about that much, and those from the blank were mostly more negative than the measured ones.", "threshold_shift_of_all_cells_V": {"mean": -0.627, "standard_error": 0.073, "cells": 128, "mean_from_the_stack_with_no_layer": -0.362}, "r2SCAN": {"vacuum_step_hafnia_less_silica_eV": -0.118, "slab_gap_eV": 3.688, "highest_filled_state_shares": {"O": 0.69, "Si": 0.03, "Hf": 0.01, "Ta": 0.01, "Tl": 0.26}, "lowest_empty_state_shares": {"O": 0.37, "Si": 0.03, "Hf": 0.15, "Ta": 0.09, "Tl": 0.36}, "threshold_shift_V": -1.22, "largest_force_left_eV_per_angstrom": 0.363, "dopants": {"Ta": {"effective_coordination_number": 4.68, "oxygen_bond_angstrom": 1.918, "share_of_its_oxygens_on_Si": 0.19, "share_of_its_oxygens_on_Hf": 0.5}, "Tl": {"effective_coordination_number": 4.43, "oxygen_bond_angstrom": 2.756, "share_of_its_oxygens_on_Si": 0.5, "share_of_its_oxygens_on_Hf": 0.33}}, "Si_O_Si_bridges": 46, "oxygens_on_one_Si": 4, "O_O_bonds": 0}, "structure_from_the_learned_potentials": {"cell_angstrom": [10.5, 10.5, 30.0], "elements": "O Si O O O O Si O O O Si O O O Si O O Si O Si O Si O O O Si O Si Si O Si Si O O O O Si O O O O O Si O O O O O Si Si Si Si O O O O O O O O Si O O Si Si Si O O Si O Si O Hf O O O Hf Hf Hf O O O Hf Hf O O O Hf Hf O O Hf O O O O Hf O O Hf Hf Hf O O O O O O Hf O Hf O O O O O Hf O Hf Hf O Hf O Hf O O O O O O Hf O Hf O O O O O Hf Hf O O O O O Ta O O Tl O O Tl Ta O O Tl O O O Tl O O Ta Ta", "tags": "10101111011001011011101010001011110111000010000100101010010000010110110022222221112212211212111112211222112221112121212121212121221122121211121111111111111111111111", "positions_angstrom": [[6.289, 3.236, 10.779], [9.276, 6.598, 9.148], [1.789, 9.044, 10.967], [2.996, 5.014, 5.431], [10.116, 2.274, 13.466], [8.533, 6.82, 13.2], [0.972, 1.879, 12.74], [9.654, 8.9, 11.546], [1.563, 6.036, 7.162], [8.782, 6.527, 10.686], [0.422, 9.935, 11.212], [9.256, 2.443, 7.715], [2.486, 1.594, 9.155], [6.983, 8.307, 11.862], [8.118, 1.306, 7.604], [8.526, 2.07, 11.338], [4.06, 4.037, 12.155], [5.619, 5.34, 8.702], [3.659, 0.368, 11.724], [3.378, 9.508, 10.868], [8.647, 4.239, 12.892], [3.418, 9.474, 7.685], [4.797, 1.99, 13.49], [8.483, 7.932, 8.63], [5.536, 9.97, 13.372], [4.455, 5.193, 6.134], [5.246, 6.572, 5.771], [1.819, 4.564, 6.498], [5.584, 8.474, 12.719], [4.248, 5.209, 7.792], [5.073, 0.743, 12.495], [1.069, 2.093, 9.796], [2.283, 2.331, 13.537], [7.485, 1.966, 13.813], [0.328, 7.123, 9.094], [6.368, 5.39, 12.406], [8.5, 7.707, 11.818], [1.173, 2.639, 11.308], [0.644, 3.569, 9.003], [4.739, 2.2, 7.848], [10.146, 8.079, 6.72], [4.772, 8.794, 7.109], [7.667, 5.407, 13.397], [6.522, 4.073, 8.183], [7.016, 1.912, 6.57], [3.622, 9.763, 9.288], [6.17, 6.789, 8.23], [6.154, 0.793, 11.294], [5.922, 2.996, 7.092], [5.887, 7.631, 6.856], [7.119, 1.844, 10.556], [8.675, 8.676, 7.204], [0.808, 0.259, 12.562], [8.685, 10.321, 7.253], [0.262, 0.6, 10.015], [0.257, 4.085, 6.395], [2.465, 3.141, 7.02], [7.047, 5.172, 14.85], [2.119, 8.528, 7.538], [7.323, 1.287, 9.019], [10.026, 3.853, 7.849], [3.101, 0.407, 6.952], [5.366, 3.873, 5.832], [5.487, 4.454, 11.456], [0.922, 7.451, 7.601], [8.61, 2.603, 12.934], [5.111, 5.41, 10.208], [9.201, 5.213, 8.249], [3.673, 3.164, 13.506], [4.342, 8.378, 11.605], [3.167, 1.871, 7.7], [7.318, 8.254, 6.366], [9.99, 2.394, 23.039], [8.635, 9.398, 24.5], [3.384, 5.894, 24.51], [8.635, 5.894, 24.501], [10.003, 5.893, 23.033], [7.334, 4.142, 24.139], [10.003, 9.396, 23.031], [9.775, 5.852, 20.835], [4.521, 4.162, 18.997], [6.916, 0.654, 18.79], [2.088, 7.644, 24.14], [7.34, 7.645, 24.131], [2.003, 5.92, 20.63], [8.576, 0.658, 22.55], [6.185, 2.396, 24.568], [0.598, 2.232, 19.31], [8.329, 7.648, 20.409], [3.327, 4.137, 22.559], [1.648, 4.056, 18.978], [2.08, 0.646, 24.147], [9.721, 9.353, 20.96], [4.528, 9.434, 20.818], [6.952, 7.655, 18.909], [7.07, 4.3, 18.551], [5.788, 9.375, 19.065], [0.933, 2.394, 24.569], [5.856, 4.142, 22.755], [5.698, 2.384, 19.066], [3.108, 4.124, 20.431], [4.751, 5.895, 23.037], [0.607, 4.142, 22.756], [6.195, 5.9, 24.559], [1.965, 9.39, 20.823], [9.736, 2.48, 20.842], [3.339, 7.647, 22.555], [5.854, 0.648, 22.755], [4.738, 2.396, 23.046], [2.034, 2.312, 20.738], [3.172, 0.606, 20.438], [4.489, 5.927, 20.9], [6.196, 9.393, 24.561], [3.557, 4.217, 14.728], [5.866, 7.646, 22.743], [9.733, 0.547, 19.043], [7.333, 0.647, 24.138], [7.217, 2.517, 20.455], [4.75, 9.396, 23.039], [0.508, 9.37, 19.415], [3.376, 2.397, 24.528], [3.119, 7.665, 20.439], [8.577, 4.136, 22.551], [8.399, 4.209, 20.353], [0.943, 5.898, 24.564], [1.676, 6.51, 14.081], [3.384, 9.398, 24.511], [4.54, 2.339, 20.847], [0.607, 0.649, 22.756], [3.326, 0.658, 22.56], [5.701, 5.996, 19.175], [4.442, 7.648, 18.94], [2.082, 4.142, 24.146], [8.627, 2.396, 24.519], [1.738, 0.523, 18.908], [0.617, 7.645, 22.746], [5.584, 9.042, 16.948], [8.59, 7.647, 22.546], [8.266, 0.672, 20.387], [0.609, 5.999, 19.167], [7.227, 9.425, 20.609], [0.943, 9.392, 24.562], [3.348, 6.522, 16.383], [1.716, 7.752, 18.882], [0.79, 5.679, 16.998], [4.643, 7.866, 15.869], [0.826, 3.992, 15.194], [5.771, 5.969, 17.014], [7.686, 0.662, 15.764], [8.53, 3.711, 16.302], [7.211, 5.841, 20.616], [3.231, 0.996, 16.512], [6.7, 4.37, 16.597], [9.701, 4.292, 18.714], [3.333, 9.024, 15.4], [1.824, 5.962, 11.501], [5.732, 2.815, 16.841], [5.405, 7.573, 14.072], [0.396, 2.255, 17.24], [0.939, 8.742, 15.142], [4.426, 0.71, 18.81], [9.749, 7.684, 18.962], [2.138, 5.412, 15.428], [10.299, 3.911, 16.79]]}, "structure_after_r2SCAN": {"cell_angstrom": [10.5, 10.5, 30.0], "elements": "O Si O O O O Si O O O Si O O O Si O O Si O Si O Si O O O Si O Si Si O Si Si O O O O Si O O O O O Si O O O O O Si Si Si Si O O O O O O O O Si O O Si Si Si O O Si O Si O Hf O O O Hf Hf Hf O O O Hf Hf O O O Hf Hf O O Hf O O O O Hf O O Hf Hf Hf O O O O O O Hf O Hf O O O O O Hf O Hf Hf O Hf O Hf O O O O O O Hf O Hf O O O O O Hf Hf O O O O O Ta O O Tl O O Tl Ta O O Tl O O O Tl O O Ta Ta", "tags": "10101111011001011011101010001011110111000010000100101010010000010110110022222221112212211212111112211222112221112121212121212121221122121211121111111111111111111111", "positions_angstrom": [[6.382, 3.222, 10.793], [9.276, 6.598, 9.148], [1.864, 9.05, 11.01], [2.996, 5.014, 5.431], [10.284, 2.384, 13.467], [8.722, 6.839, 13.125], [1.124, 1.922, 12.744], [9.74, 8.943, 11.522], [1.563, 6.036, 7.162], [8.772, 6.571, 10.671], [0.516, 9.969, 11.228], [9.256, 2.443, 7.715], [2.486, 1.594, 9.155], [7.077, 8.368, 11.906], [8.118, 1.306, 7.604], [8.642, 2.022, 11.298], [4.14, 4.047, 12.107], [5.619, 5.34, 8.702], [3.745, 0.363, 11.688], [3.461, 9.468, 10.888], [8.85, 4.276, 12.582], [3.418, 9.474, 7.685], [4.988, 2.012, 13.369], [8.483, 7.932, 8.63], [5.574, 9.991, 13.403], [4.455, 5.193, 6.134], [5.246, 6.572, 5.771], [1.819, 4.564, 6.498], [5.692, 8.475, 12.814], [4.248, 5.209, 7.792], [5.163, 0.71, 12.446], [1.096, 2.118, 9.812], [2.457, 2.322, 13.539], [7.688, 2.096, 13.804], [0.328, 7.123, 9.094], [6.503, 5.42, 12.313], [8.579, 7.781, 11.793], [1.281, 2.676, 11.307], [0.644, 3.569, 9.003], [4.739, 2.2, 7.848], [10.146, 8.079, 6.72], [4.772, 8.794, 7.109], [7.881, 5.411, 13.178], [6.522, 4.073, 8.183], [7.016, 1.912, 6.57], [3.622, 9.763, 9.288], [6.17, 6.789, 8.23], [6.273, 0.738, 11.283], [5.922, 2.996, 7.092], [5.887, 7.631, 6.856], [7.203, 1.827, 10.566], [8.675, 8.676, 7.204], [0.896, 0.312, 12.568], [8.685, 10.321, 7.253], [0.312, 0.625, 10.037], [0.257, 4.085, 6.395], [2.465, 3.141, 7.02], [7.374, 5.055, 14.632], [2.119, 8.528, 7.538], [7.323, 1.287, 9.019], [10.026, 3.853, 7.849], [3.101, 0.407, 6.952], [5.366, 3.873, 5.832], [5.568, 4.458, 11.433], [0.922, 7.451, 7.601], [8.787, 2.656, 12.849], [5.149, 5.402, 10.201], [9.201, 5.213, 8.249], [3.85, 3.151, 13.453], [4.451, 8.383, 11.661], [3.167, 1.871, 7.7], [7.318, 8.254, 6.366], [11.027, 2.616, 22.744], [9.672, 9.62, 24.205], [4.421, 6.116, 24.215], [9.672, 6.115, 24.206], [11.04, 6.115, 22.738], [8.37, 4.363, 23.844], [11.039, 9.617, 22.736], [10.786, 6.055, 20.541], [5.497, 4.373, 18.797], [7.942, 0.89, 18.52], [3.125, 7.865, 23.844], [8.377, 7.866, 23.836], [3.014, 6.158, 20.366], [9.613, 0.88, 22.254], [7.222, 2.618, 24.272], [1.587, 2.479, 18.938], [9.336, 7.871, 20.14], [4.363, 4.358, 22.263], [2.608, 4.322, 18.718], [3.117, 0.868, 23.852], [10.743, 9.607, 20.652], [5.534, 9.58, 20.498], [7.901, 7.863, 18.709], [7.975, 4.437, 18.356], [6.823, 9.635, 18.797], [1.969, 2.616, 24.274], [6.892, 4.364, 22.46], [6.684, 2.574, 18.893], [4.061, 4.348, 20.162], [5.787, 6.116, 22.742], [1.644, 4.363, 22.461], [7.232, 6.121, 24.264], [2.968, 9.609, 20.507], [10.768, 2.691, 20.523], [4.376, 7.868, 22.26], [6.891, 0.87, 22.46], [5.775, 2.617, 22.751], [3.015, 2.53, 20.392], [4.143, 0.82, 20.157], [5.504, 6.246, 20.597], [7.233, 9.614, 24.266], [3.954, 4.169, 14.68], [6.902, 7.868, 22.448], [10.736, 0.785, 18.696], [8.37, 0.869, 23.843], [8.226, 2.698, 20.261], [5.787, 9.618, 22.744], [1.507, 9.599, 19.099], [4.413, 2.619, 24.232], [4.124, 7.892, 20.112], [9.614, 4.357, 22.256], [9.391, 4.387, 20.095], [1.98, 6.12, 24.268], [2.582, 6.99, 14.055], [4.421, 9.619, 24.216], [5.519, 2.534, 20.597], [1.643, 0.87, 22.461], [4.362, 0.88, 22.265], [6.73, 6.176, 18.962], [5.372, 7.851, 18.436], [3.119, 4.363, 23.851], [9.664, 2.618, 24.223], [2.733, 0.76, 18.581], [1.654, 7.867, 22.451], [6.661, 9.281, 16.7], [9.627, 7.868, 22.25], [9.319, 0.893, 20.105], [1.584, 6.202, 18.917], [8.257, 9.666, 20.329], [1.979, 9.613, 24.267], [4.152, 6.398, 16.406], [2.682, 7.948, 18.604], [1.53, 5.895, 16.772], [5.423, 7.942, 16.196], [1.242, 4.581, 14.728], [6.701, 6.176, 16.85], [8.448, 0.707, 15.618], [9.214, 3.844, 16.047], [8.243, 6.038, 20.368], [4.256, 1.146, 16.3], [7.419, 4.442, 16.418], [10.618, 4.456, 18.407], [4.015, 9.07, 16.027], [1.304, 5.831, 12.068], [6.51, 2.877, 16.737], [5.71, 7.627, 14.195], [1.389, 2.623, 16.825], [1.706, 8.968, 15.417], [5.44, 0.884, 18.583], [10.715, 7.92, 18.674], [2.867, 5.687, 15.283], [11.008, 4.16, 16.433]]}, "run_times": ["melt and quench of 2 cells with the learned potential PET-MAD, 64 runs (164 atoms): 2,117 to 5,622 s each on 4 vCPUs (AMD EPYC, Intel Xeon).", "r²SCAN relaxation, 128 runs (164 atoms): 115 to 777 s each on 16 vCPUs (AMD EPYC, Intel Xeon).", "HSE06 single point, 4 runs (164 atoms): 643 to 810 s each on 16 vCPUs (AMD EPYC)."]}